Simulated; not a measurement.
{"title": "On Mo(110) with an adatom, one Mo atom takes 1 hfac", "sort": "ligands on a metal's adatom", "process": "A model of a step in thermal atomic layer etching. Materials and reagents are varied systematically, so this pair needn't be a known or workable etch.", "surface": "Mo(110) with an adatom. The reacting atom is the added Mo. It starts with 4 Mo as neighbours.", "notation": "Each energy is that of its equation's right side less the left, so it's negative where energy is released. What isn't in square brackets is a gas. hfac is hexafluoroacetylacetonate.", "series": [{"series": "On metals with an adatom, a metal atom takes 1 hfac", "what_changes": "the surface", "here": "Mo(110) with an adatom"}, {"series": "On Mo(110) with an adatom, one Mo atom takes 1 of an anionic ligand", "what_changes": "the ligand", "here": "hfac"}, {"series": "On Mo(110) with an adatom, one Mo atom takes one hfac after another", "what_changes": "their number", "here": 1}], "method": {"slab": "The slab was cut from the crystal at r²SCAN+rVV10's lattice, with 3 atomic layers, of which the lowest is held at the bulk's places. One further atom sits where the crystal would go on. For this record DFT relaxed all but the 25 held atoms of the slab's 76 (Mo₇₆), in a periodic cell of 15.72 by 13.61 Å at 55° (1.75 nm²) that is 25 Å high.", "dft": "Plane-wave PAW DFT in our DFT code, with a cutoff of 570 eV (around which the plane waves fade out), a 3×3 mesh of k-points centred on Γ, Gaussian smearing of 0.1 eV and a dipole correction. Each gas is one molecule in a box, at the same cutoff. Structures were converged on r²SCAN+rVV10's own forces, to 0.03 eV/Å unless a doubt says otherwise, by our optimiser, in which a learned potential only chooses the next point. Each energy is then a single point with a search for lower electronic states, magnetic ones included. The values in rev-vdW-DF2 and RPBE are such single points on r²SCAN+rVV10's structures, and not those methods' own minima or saddles. RPBE has no dispersion term, so can put a state that dispersion binds, as it does a large adsorbed molecule, far too high.", "search": "Each changed surface was searched with the potential PET-MAD-S 1.6, learned from r²SCAN without spin, with D3(BJ) added, in 144 to 192 relaxations from random starts, short hot dynamics and ligands placed anew. The lowest forms were then annealed and ranked again by a second learned potential, for further starts. Only forms in which every ligand is whole and bonded to the reacting atom, and no other metal atom has moved by over 1.6 Å, were counted. Each ligand also had to be no more than 0.3 Å further from the adatom than from the terrace. Molecules' shapes and spins were searched with the learned potential OrbMol-v2. DFT relaxed the lowest one or few of each, and its own lowest is given. A lower form may exist.", "crystal": "The bulk crystal is Mo in the space group Im-3m, relaxed in r²SCAN+rVV10, with a 21×21×21 mesh of k-points."}, "known_errors": ["This sort of step hasn't been checked against measurements on surfaces.", "A search with twice the effort and another seed led DFT to a form of one of the changed surfaces over 0.1 eV lower in 11 of 46 repeated cases (by up to 1.33 eV). Those repeats were made without any deeper search. On halides, slabs with 1.5 to 2.1 times the atoms changed 12 cases' energies by 0.076 eV on average (2.1% of their mean size), and by at most 0.22. VASP, on the same structures and where it found the same total moments, changed 26 cases' energies by 0.035 eV on average (1.3% of their mean size), and by at most 0.18. A finer k-mesh changed 24 cases' energies by 0.007 eV on average (0.2% of their mean size), and by at most 0.08.", "Molecules and crystals passed our check of the changes between like cases, against measured or tabulated enthalpies, which include the vibrations that these energies lack. r²SCAN+rVV10's mean errors, with their shares of the enthalpies' mean size, were 0.17 eV (5%) for 19 sublimations of halides, 0.10 eV (9%) for 13 gaseous dimers and adducts, 0.31 eV (33%) for 9 gas reactions that each exchange two to four F for Cl (half of it from InF₃ alone) and 0.33 eV (35%) for 4 reactions that form gaseous acetylacetonates. In the first two groups its values mostly lie above the enthalpies. On r²SCAN+rVV10's structures the four shares were 4, 8, 50 and 52% in HSE06-D3(BJ); 11, 10, 39 and 46% in rev-vdW-DF2; 43, 42, 41 and 53% in RPBE; 4, 5, 35 and 24% in ωB97M-V.", "Energies are electronic ones, extrapolated to no smearing, with no zero-point, thermal or entropy terms and no spin–orbit coupling. They hold for this slab and coverage, and the slab's size wasn't varied for this case.", "These are differences between minima. No barrier was calculated, nor any decomposition of the ligands, and each gas is the one written molecule, though some would condense or form larger ones."], "values": [{"quantity": "energy to take up the last ligand from its acid", "definition": "[the starting surface] + Hhfac → [the surface with 1 hfac on its Mo atom] + 0.5 H₂", "eV": {"r²SCAN+rVV10": -3.88, "rev-vdW-DF2": -3.37, "RPBE": -1.21}, "agreement": "The 2 methods with dispersion agree on the sign, and span 0.51 eV, or 13% of r²SCAN+rVV10's value. RPBE, without dispersion, has the same sign as r²SCAN+rVV10."}, {"quantity": "energy for the atom to leave with its ligands", "definition": "[the surface with 1 hfac on its Mo atom] → [the surface without its Mo atom] + Mo(hfac)", "eV": {"r²SCAN+rVV10": 7.0, "rev-vdW-DF2": 6.91, "RPBE": 4.24}, "agreement": "The 2 methods with dispersion agree on the sign, and span 0.09 eV, or 1% of r²SCAN+rVV10's value. RPBE, without dispersion, has the same sign as r²SCAN+rVV10."}, {"quantity": "energy of the whole removal from this site", "definition": "[the starting surface] + Hhfac → [the surface without its Mo atom] + Mo(hfac) + 0.5 H₂", "eV": {"r²SCAN+rVV10": 3.13, "rev-vdW-DF2": 3.54, "RPBE": 3.03}, "agreement": "The 2 methods with dispersion agree on the sign, and span 0.41 eV, or 13% of r²SCAN+rVV10's value. RPBE, without dispersion, has the same sign as r²SCAN+rVV10."}, {"quantity": "energy of the whole removal from the bulk crystal", "definition": "[one Mo atom's share of the bulk crystal] + Hhfac → Mo(hfac) + 0.5 H₂", "eV": {"r²SCAN+rVV10": 4.06, "rev-vdW-DF2": 4.42, "RPBE": 3.8}, "agreement": "The 2 methods with dispersion agree on the sign, and span 0.36 eV, or 9% of r²SCAN+rVV10's value. RPBE, without dispersion, has the same sign as r²SCAN+rVV10."}], "notes": ["In the search for the surface with 1 hfac on its Mo atom, the learned potential met a form 0.20 eV below its own lowest, in which a ligand was no longer bonded to the reacting atom, and which DFT didn't calculate. That form was passed over, so the state may be metastable.", "In the surface with 1 hfac on its Mo atom one hfac has a Bader charge of -2.2, so the surface has reduced it, and it's no longer a plain singly charged anion."], "states": {"about": "All of these are r²SCAN+rVV10's, unless a key names another method. An atom's number is its place in the cell, and a bonded neighbour is any atom within about 1.3 times the sum of the covalent radii. Atoms' moments are Hirshfeld's. Where a molecule has no bound empty level, its LUMO is a state of its box. A d band's centre is taken from 10 eV below the Fermi level to 5 eV above. The dipole is the whole cell's, and is positive where its positive end is on top. Numbers differ from state to state. Positions are those of the reacting atom, its ligands and their bonded neighbours, or of the atoms around a vacancy, with the vacuum along +z.", "each": [{"state": "the starting surface", "formula": "Mo₇₆", "bonded_neighbours_Å": {"Mo76": "Mo63 2.39, Mo64 2.39, Mo68 2.76, Mo59 2.76"}, "bonds_that_tie_it_to_the_surface_Å": {"Mo76": [2.39, 2.39, 2.76, 2.76]}, "bader_charges_e": {"Mo76": -0.08}, "work_function_eV": 4.55, "d_band_centres_from_the_fermi_level_eV": {"Mo76": -0.06}, "dipole_e_Å": 0.25, "positions_Å": "Mo59 11.00 2.27 10.39; Mo63 9.42 4.45 10.30; Mo64 12.59 4.45 10.30; Mo68 11.00 6.63 10.39; Mo76 11.00 4.45 12.09"}, {"state": "the surface with 1 hfac on its Mo atom", "formula": "Mo₇₆C₅HO₂F₆", "other_starts_relaxed_by_dft_lie_higher_by_eV": [0.26, 0.43, 0.46], "bonded_neighbours_Å": {"Mo76": "O77 2.21, Mo63 2.36, Mo59 2.47, Mo64 2.56, Mo68 3.28"}, "bonds_that_tie_it_to_the_surface_Å": {"Mo76": [2.36, 2.47, 2.56, 3.28]}, "ligands'_bonds_to_metal_atoms_Å": ["hfac: O77–Mo64 2.15, O77–Mo68 2.20, O77–Mo76 2.21, C78–Mo69 2.22, C83–Mo69 2.50, C83–Mo73 2.39, C84–Mo73 2.17, O89–Mo68 2.13, O89–Mo72 2.17"], "rise_from_its_starting_place_Å": 0.02, "bader_charges_e": {"Mo76": 0.27, "O77": -1.18, "O89": -1.13, "sum over the ligands": -2.23}, "work_function_eV": 4.74, "d_band_centres_from_the_fermi_level_eV": {"Mo76": -0.09}, "dipole_e_Å": 0.05, "positions_Å": "Mo52 11.02 11.21 10.37; Mo59 11.03 2.16 10.34; Mo63 9.38 4.43 10.27; Mo64 12.50 4.39 10.35; Mo68 10.87 6.64 10.43; Mo69 14.16 6.72 10.42; Mo72 9.46 8.90 10.38; Mo73 12.68 8.99 10.34; Mo76 10.73 3.83 12.12; O77 11.99 5.64 12.02; C78 13.18 6.34 12.37; C79 13.79 5.74 13.61; F80 14.03 4.42 13.48; F81 12.96 5.86 14.68; F82 14.94 6.34 13.94; C83 13.05 7.81 12.39; C84 11.84 8.63 12.31; C85 11.68 9.73 13.32; F86 11.05 9.34 14.43; F87 12.84 10.29 13.67; F88 10.89 10.75 12.80; O89 10.61 8.03 12.01; H90 13.84 8.29 12.95"}, {"state": "Hhfac", "formula": "C₅H₂O₂F₆", "bonded_neighbours_Å": {"H1": "O14 1.01"}, "bader_charges_e": {"H1": 0.65, "O14": -1.16}}, {"state": "H₂", "formula": "H₂", "bonded_neighbours_Å": {"H1": "H2 0.74"}, "bader_charges_e": {"H1": 0.0, "H2": 0.0}}, {"state": "the surface without its Mo atom", "formula": "Mo₇₅", "work_function_eV": 4.85, "dipole_e_Å": 0.0}, {"state": "Mo(hfac)", "formula": "MoC₅HO₂F₆", "other_starts_relaxed_by_dft_lie_higher_by_eV": [0.0, 0.0, 0.0, 0.0], "bonded_neighbours_Å": {"Mo1": "O2 1.91, O14 1.91"}, "bader_charges_e": {"Mo1": 1.22, "O2": -1.14, "O14": -1.14}, "moments_muB": {"molecule": 3.0, "Mo1": 3.42, "C3": -0.2, "C9": -0.2}, "homo_lumo_gap_eV": {"r²SCAN+rVV10": 1.68}, "positions_Å": "Mo1 9.25 6.08 6.53; O2 9.90 7.88 6.41; C3 9.67 8.73 7.41; C4 10.26 10.08 7.13; F5 11.59 10.01 6.94; F6 10.04 10.94 8.13; F7 9.74 10.62 6.01; C8 8.99 8.45 8.59; C9 8.41 7.24 8.96; C10 7.70 7.07 10.26; F11 7.70 8.19 10.99; F12 8.26 6.10 11.01; F13 6.41 6.71 10.08; O14 8.40 6.12 8.24; H15 8.90 9.26 9.29"}]}, "run_times": ["r²SCAN+rVV10 relaxation in our DFT code, with the learned potential PET-MAD choosing the steps, 5 runs (76 to 90 atoms): 728 to 1,486 s each on 32 vCPUs (AMD EPYC, Intel Xeon).", "r²SCAN+rVV10 single point in our DFT code, with a search for lower electronic states, 5 runs (76 to 90 atoms): 833 to 1,186 s each on 32 vCPUs (AMD EPYC).", "rev-vdW-DF2 single point in our DFT code, with a search for lower electronic states, 2 runs (75 to 76 atoms): 564 to 715 s each on 16 vCPUs (AMD EPYC).", "RPBE single point in our DFT code, with a search for lower electronic states, 2 runs (75 to 76 atoms): 452 to 505 s each on 16 vCPUs (AMD EPYC, Intel Xeon).", "search for low forms with the learned potential PET-MAD and D3(BJ), 2 runs (75 to 90 atoms): 1,080 to 1,471 s each on 16 vCPUs (AMD EPYC, Intel Xeon).", "anneals by molecular dynamics, and relaxations with a learned potential, and not DFT, 2 runs (75 to 90 atoms): 107 to 121 s each on one shared H100.", "rev-vdW-DF2 single point in our DFT code, with a search for lower electronic states (90 atoms): 360 s on 32 vCPUs (AMD EPYC).", "RPBE single point in our DFT code, with a search for lower electronic states (90 atoms): 409 s on 32 vCPUs (AMD EPYC).", "search for a molecule's low forms with the learned potential OrbMol-v2, 3 runs (2 to 15 atoms): 16 to 275 s each on 8 vCPUs (AMD EPYC).", "r²SCAN+rVV10 relaxation of a molecule in our DFT code, with the learned potential OrbMol-v2 choosing the steps, 7 runs (2 to 15 atoms): 10 to 319 s each on 16 vCPUs (AMD EPYC, Intel Xeon).", "r²SCAN+rVV10 single point of a molecule in our DFT code, with a search for lower electronic states, 6 runs (15 atoms): 29 to 128 s each on 16 vCPUs (AMD EPYC, Intel Xeon).", "rev-vdW-DF2 single point of a molecule in our DFT code, with a search for lower electronic states, 2 runs (15 atoms): 20 to 48 s each on 16 vCPUs (AMD EPYC).", "RPBE single point of a molecule in our DFT code, with a search for lower electronic states, 2 runs (15 atoms): 13 to 23 s each on 16 vCPUs (AMD EPYC).", "r²SCAN+rVV10 single point of a molecule in our DFT code, with a search for lower electronic states (2 atoms): 37 s on 8 vCPUs (AMD EPYC).", "rev-vdW-DF2 single point of a molecule in our DFT code, with a search for lower electronic states (2 atoms): 16 s on 8 vCPUs (AMD EPYC).", "RPBE single point of a molecule in our DFT code, with a search for lower electronic states (2 atoms): 8 s on 8 vCPUs (AMD EPYC).", "r²SCAN+rVV10 relaxation in our DFT code, with the learned potential PET-MAD choosing the steps (75 atoms): 216 s on 16 vCPUs (AMD EPYC).", "r²SCAN+rVV10 single point in our DFT code, with a search for lower electronic states (75 atoms): 1,522 s on 16 vCPUs (Intel Xeon).", "r²SCAN+rVV10 single point of the bulk crystal in our DFT code, with a search for lower electronic states (1 atoms): 14 s on 16 vCPUs (AMD EPYC).", "rev-vdW-DF2 single point of the bulk crystal in our DFT code, with a search for lower electronic states (1 atoms): 10 s on 16 vCPUs (AMD EPYC).", "RPBE single point of the bulk crystal in our DFT code, with a search for lower electronic states (1 atoms): 9 s on 16 vCPUs (AMD EPYC)."]}